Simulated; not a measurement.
{"formula": "Zn3ScAlO6", "space_group": "R3m", "property": "elastic stiffness", "method": {"name": "r²SCAN, from the stresses under strains of about 1% with the atoms relaxed, at 0 K", "program": "dft", "known_error": "In our tests of r²SCAN on semiconductors and insulators without moments, the bulk modulus was typically 6% from the measured one (167 crystals), and the shear modulus 4%, mostly too high (57)."}, "notes": ["The constants are the independent ones, in Voigt's notation, with x along a and y in the plane of a and b.", "The first three moduli are a polycrystal's, as Hill's means of Reuss's and Voigt's bounds, and they give the sound speeds and the Debye temperature. The hydrostatic bulk modulus is a single crystal's, in the limit of zero pressure. The minimum conductivity is Cahill's estimate of what vibrations alone would carry in the same solid fully disordered, at high temperature, and isn't the crystal's.", "An elastically stable crystal can still have unstable vibrations.", "The remaining notes are on the crystal's structure and ground state.", "The gap in r²SCAN is typically 20 to 30% too narrow, by our tests."], "structure": {"cell": {"a": 3.216, "c": 41.128}, "sites": [["Zn", "3a", 0, 0, 0], ["Zn", "3a", 0, 0, 0.1242], ["Zn", "3a", 0, 0, 0.5213], ["Sc", "3a", 0, 0, 0.2607], ["Al", "3a", 0, 0, 0.3954], ["O", "3a", 0, 0, 0.0621], ["O", "3a", 0, 0, 0.172], ["O", "3a", 0, 0, 0.3495], ["O", "3a", 0, 0, 0.4413], ["O", "3a", 0, 0, 0.5689], ["O", "3a", 0, 0, 0.9525]], "relaxed_in": "r²SCAN", "starting_structure": "a calculated one, made by putting other elements into a structure from the Materials Project or the Crystallography Open Database and relaxing it with the learned potential PET-OMat"}, "values": {"bulk_modulus_GPa": 175, "shear_modulus_GPa": 60.3, "young_modulus_GPa": 162, "poisson_ratio": 0.35, "elastically_stable": true, "elastic_constants_GPa": {"C11": 262, "C12": 136, "C13": 120, "C33": 298, "C44": 48.5, "C14": -3.6}, "density_g_per_cm3": 4.92, "hydrostatic_bulk_modulus_GPa": 175, "bulk_modulus_bounds_GPa": [175, 175], "shear_modulus_bounds_GPa": [58.8, 61.8], "universal_anisotropy_index": 0.25, "bulk_over_shear_modulus": 2.9, "young_moduli_along_x_y_z_GPa": [177, 177, 226], "linear_compressibilities_along_x_y_z_per_TPa": [1.99, 1.99, 1.75], "longitudinal_sound_speed_km_per_s": 7.2, "transverse_sound_speed_km_per_s": 3.5, "mean_sound_speed_km_per_s": 3.93, "debye_temperature_K": 524, "minimum_lattice_thermal_conductivity_W_per_m_K": 1.6}, "ground_state": {"method": "r²SCAN", "program": "dft", "energy_above_hull_meV_per_atom": 38, "magnetic_order": "none"}, "run_times": {"this_property": ["r²SCAN relaxation in a fixed cell for the elastic constants, 4 runs (11 atoms, 196 k-points): from 14 s (6 steps) to 18 s (5 steps) on 16 vCPUs (AMD EPYC), summing to 61 s.", "r²SCAN relaxation in a fixed cell for the elastic constants (11 atoms, 196 k-points, 2 steps): 15 s on 4 vCPUs (AMD EPYC).", "Together these used 17 vCPU-minutes."]}}